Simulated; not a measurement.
{"molecule": "Pt(O2CH)", "what": "The cross section and rate for the ionisation of (formato)platinum by electrons, with its polarisability, in the gas", "formula": "CHO2Pt", "ligands": {"O2CH": "formato"}, "about": "Each species is calculated as one molecule in vacuum, in its lowest form found. Molecules are chosen to fill series, and some have never been made.", "series": ["The ions of M(O2CH), in the gas", "The ions of PtX, in the gas"], "method": {"structure": "The lowest form found of the neutral, a doublet, from starts that the learned potential OrbMol-v2 proposed. It was relaxed in ωB97X-D3(BJ), in PySCF.", "cross_section": "The binary-encounter-Bethe (BEB) model of Kim and Rudd (Phys. Rev. A 50, 3954), a formula with no fitted constant, on the binding and kinetic energies of Hartree–Fock orbitals from PySCF 2.15.1. Those are in def2-TZVP. The level with the largest share (82%) of the orbital that ωB97X-D3(BJ)'s ion lacks is moved to ωB97M-V's vertical ionisation energy, as is any that lies above that, and the others keep Hartree–Fock's energies, which are often too deep. The rates depend strongly on those levels, so they're rougher than the peak. It's the total over all the ions that a collision gives, but leaves out excitation followed by autoionisation. Orbitals of like energies are listed together. Atoms beyond Ne have that basis uncontracted, and SBKJC core potentials, after Huo and Kim (Chem. Phys. Lett. 319, 576). Ionisation from those cores is left out.", "on_G₀W₀'s_levels": "The same sum, on ωB97X-D3(BJ)'s orbitals in that basis, with their binding energies from PySCF's G₀W₀ (density-fitted, by analytic continuation), and with no level moved. Each estimates a band of the photoelectron spectrum, without spin–orbit coupling, though beyond about 20 eV a real band often breaks up into satellites. Levels that DFT puts deeper than 40 eV only keep DFT's energies, and are marked so. A level's make-up is Löwdin's, in the free atoms' orbitals. Each spin has levels of its own, which only roughly stand for the ion's multiplets.", "dipole_and_polarisability": "ωB97M-V without its VV10 term, in PySCF, with all electrons in x2c-TZVPPall and diffuse functions. The polarisability is the electronic part alone, from the dipole in small static fields."}, "checks_against_measurements": ["On 1 measured peak cross section of a transition metal's compound, BEB on Hartree–Fock's levels is off by 0.30 Å² (2.0%), but that is too few to judge. BEB on G₀W₀'s levels is off by 9.7%.", "The rates, and the cross sections away from the peak, aren't checked.", "On 23 measured first photoelectron bands of transition metals' compounds (mostly closed shells), G₀W₀ is off by a mean of 0.25 eV (2.6%) and at most 0.7 eV, which passes the limit of 5% that was set beforehand. Their deeper levels aren't checked.", "On 16 measured polarisabilities (of hydrides, halides, three metallocenes and OsO4), ωB97M-V is off by a mean of 0.31 Å³ (3.6%), which passes the limit of 6% that was set beforehand, as do its trends. It had no case like this one, so this counts as unchecked."], "doubts": ["Some of these results are doubtful; see the notes after them."], "vertical_ionisation_energy_eV": {"ωB97M-V": 9.21, "PBE0-D3(BJ)": 9.19, "r²SCAN-D4": 9.14, "B2GP-PLYP-D3(BJ)": 9.31, "CCSD(T)": 9.15}, "Hartree–Fock_orbitals_[binding_eV,kinetic_eV,electrons]": [[10.1, 53.4, 1], [10.7, 68.4, 2, "moved to the ionisation energy"], [10.9, 62.9, 2], [11.2, 66.7, 1], [11.6, 64.5, 2], [12.1, 64.8, 1], [12.6, 61.7, 2], [12.8, 59.6, 1], [13.2, 54.1, 1], [13.9, 54.5, 1], [14.5, 66.2, 1], [16.6, 46.4, 2], [17.5, 61.2, 1], [18.2, 59.7, 1], [19.0, 56.3, 2], [22.3, 48.2, 2], [35.7, 77.4, 2], [39.0, 68.1, 2], [69.1, 63.8, 3], [71.1, 63.7, 2], [72.0, 63.6, 1], [120.0, 48.7, 2], [309.3, 436.1, 2], [559.1, 794.5, 4]], "BEB_cross_section_Å²": {"10 eV": 0.0737, "12 eV": 0.487, "15 eV": 1.72, "20 eV": 3.89, "30 eV": 7.16, "50 eV": 10.0, "70 eV": 10.9, "100 eV": 10.9, "200 eV": 9.21, "500 eV": 5.7, "1000 eV": 3.53}, "its_peak": {"eV": 86, "Å²": 11.0}, "BEB_rate_coefficient_for_Maxwellian_electrons_m³_per_s": {"kT = 2 eV": {"value": 2.8e-16, "with_the_methods'_highest_and_lowest_ionisation_energies": [2.8e-16, 2.9e-16]}, "kT = 3 eV": {"value": 2.3e-15, "with_the_methods'_highest_and_lowest_ionisation_energies": [2.2e-15, 2.3e-15]}, "kT = 5 eV": {"value": 1.4e-14, "with_the_methods'_highest_and_lowest_ionisation_energies": [1.4e-14, 1.4e-14]}, "kT = 10 eV": {"value": 7.3e-14, "with_the_methods'_highest_and_lowest_ionisation_energies": [7.3e-14, 7.4e-14]}}, "on_G₀W₀'s_levels": {"G₀W₀_levels_[binding_eV,kinetic_eV,electrons,make-up]": [[9.0, 54.2, 1, "81% Pt 5d"], [9.1, 68.0, 2, "71% Pt 5d, 27% O 2p"], [9.4, 60.6, 2, "90% Pt 5d"], [9.7, 64.2, 2, "89% Pt 5d"], [9.9, 63.2, 1, "95% Pt 5d"], [10.2, 63.3, 1, "94% Pt 5d"], [11.6, 63.5, 3, "86% O 2p"], [12.4, 54.6, 1, "58% O 2p"], [12.6, 66.6, 1, "65% O 2p, 31% Pt 5d"], [12.7, 54.8, 1, "55% O 2p"], [15.4, 46.5, 2, "59% O 2p, 34% C 2p"], [16.2, 62.0, 2, "70% O 2p"], [17.0, 59.9, 2, "57% O 2p"], [20.3, 46.9, 2, "25% C 2p, 22% O 2p"], [30.5, 79.1, 2, "68% O 2s, 27% C 2p"], [33.5, 68.7, 2, "55% O 2s, 24% C 2s"], [62.0, 64.3, 4, "100% Pt 5p", "DFT's"], [63.2, 64.2, 2, "100% Pt 5p", "DFT's"], [108.2, 50.1, 2, "100% Pt 5s", "DFT's"], [283.1, 435.5, 2, "99% C 1s", "DFT's"], [523.3, 793.8, 4, "100% O 1s", "DFT's"]], "BEB_cross_section_Å²": {"10 eV": 0.235, "12 eV": 1.14, "15 eV": 2.84, "20 eV": 5.5, "30 eV": 9.15, "50 eV": 12.2, "70 eV": 13.0, "100 eV": 12.9, "200 eV": 10.7, "500 eV": 6.52, "1000 eV": 4.01}, "its_peak": {"eV": 80, "Å²": 13.1}, "BEB_rate_coefficient_for_Maxwellian_electrons_m³_per_s": {"kT = 2 eV": 5.5e-16, "kT = 3 eV": 3.8e-15, "kT = 5 eV": 2.1e-14, "kT = 10 eV": 9.7e-14}, "agreement": "Its first level, at 9.02 eV, is 2% below ωB97M-V's vertical ionisation energy. Its peak is 19% above that on Hartree–Fock's levels, and its rate at kT = 3 eV is 68% above theirs."}, "in_ωB97M-V": {"dipole_moment_D": 1.52, "mean_polarisability_Å³": 7.37}, "atoms_in_ωB97X-D3(BJ)_Å": "Pt 0.000 0.000 0.000; O -1.665 1.389 0.014; C -2.460 0.411 0.013; O -2.026 -0.772 0.008; H -3.542 0.591 0.018", "notes_on_the_results": {"doubts": ["In ωB97M-V, Pt(O2CH)⁺ at the neutral's structure is a mixture of spins (⟨S²⟩ is 0.43, against 0.00 for a pure singlet), and no energy is corrected for that.", "The run of Pt(O2CH)⁺ at the neutral's structure with spin–orbit coupling didn't converge in its own spin, so its values lack that shift."]}, "run_times": ["ωB97X-D3(BJ) relaxations of a neutral species, with its vibrations, and its single points in four functionals and with spin–orbit coupling, and its ions at that structure, its Hartree–Fock orbitals and its dipole in small fields, in PySCF (5 atoms): 1,418 s on 4 vCPUs (AMD EPYC).", "ωB97X-D3(BJ) single points of a neutral and its cation, with the neutral's Hartree–Fock orbitals and G0W0 levels, in PySCF (5 atoms): 51 s on 4 vCPUs (AMD EPYC)."]}